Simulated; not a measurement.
{"formula": "Zn2SiSe4", "space_group": "I-42m", "property": "Pockels effect", "method": {"name": "r²SCAN perturbation theory for χ⁽²⁾, the Raman tensors, the Born charges and the vibrations at Γ, in a clamped cell at 0 K and at low optical frequency", "program": "The DFT code, with our own scripts for combining those by Veithen, Gonze and Ghosez's formula", "known_error": "In our tests on ten bulk crystals with gaps over 1.5 eV in r²SCAN, a main entry was typically 16% from the measured one and 0.6 to 1.3 times it, but three or four times off against films of AlN and GaN, and other entries were rougher."}, "notes": ["r is in Voigt's notation, with x, y and z along a, b and c. Symmetry gives the entries that aren't listed, and all change sign in the inverted crystal.", "Each largest value is over all polarisations of the light and directions of the field. The field's sense, which isn't given, is the one that makes r positive, and its parts' signs follow that.", "A field E changes the refractive index n by −n³rE/2.", "The remaining notes are on the crystal's structure and ground state.", "The gap in r²SCAN is typically 20 to 30% too narrow, by our tests."], "structure": {"cell": {"a": 5.719, "c": 10.269}, "sites": [["Zn", "4d", 0, 0.5, 0.25], ["Si", "2a", 0, 0, 0], ["Se", "8i", 0.2429, 0.2429, 0.1135]], "relaxed_in": "r²SCAN", "starting_structure": "a calculated one, made by putting other elements into a structure from the Materials Project or the Crystallography Open Database and relaxing it with the learned potential PET-OMat"}, "values": {"largest_r_pm_per_V": 3.67, "largest_n3r_pm_per_V": 55.9, "largest_n3r_over_the_permittivity_along_the_field_pm_per_V": 6.23, "of_the_largest_r": {"light_polarised": "at θ = 51° from z and φ = 45° from x", "field": "at θ = 62° from z and φ = 45° from x", "electrons_part_pm_per_V": 2.94, "ions_part_pm_per_V": 0.73, "clamped_permittivity_along_the_field": 8.97, "vibrations_that_give_most": [{"frequency_cm-1": 76, "part_pm_per_V": 0.71, "kinetic_energy": "70% on Se and 29% on Zn"}, {"frequency_cm-1": 192, "part_pm_per_V": -0.17, "kinetic_energy": "60% on Zn and 39% on Se"}, {"frequency_cm-1": 215, "part_pm_per_V": 0.13, "kinetic_energy": "65% on Se and 34% on Zn"}]}, "r_pm_per_V": {"r41": -3.32, "r63": -2.84}, "electrons_parts_pm_per_V": {"r41": -2.55, "r63": -2.61}, "ions_parts_pm_per_V": {"r41": -0.77, "r63": -0.23}, "refractive_indices_for_light_polarised": {"across c": 2.466, "along c": 2.497}}, "ground_state": {"method": "r²SCAN", "program": "dft", "energy_above_hull_meV_per_atom": 12, "magnetic_order": "none"}, "notes_on_the_results": {"notes": ["The electrons' response keeps r²SCAN's own gap, which is about 2.6 eV on its k-mesh, though a mesh can miss the band edges. The cell is clamped, as above its acoustic resonances, so the part that a piezoelectric strain adds is left out.", "The product n³r is largest for about the same light and field as r.", "The ratio of n³r to the clamped permittivity along the field is largest for about the same light and field as r."]}, "run_times": {"this_property": ["r²SCAN DFPT Raman tensors and χ⁽²⁾ with their ground state (7 atoms, 4×4×4 k-mesh, 6×6×6 k-mesh for the density and further k-points of its own for the field's response): 62 s on 16 vCPUs (AMD EPYC).", "r²SCAN DFPT Γ-point phonons, permittivity and Born charges with their ground state (7 atoms, 5×5×5 k-mesh, further k-points of its own for the field's response): 15 s on 16 vCPUs (AMD EPYC).", "Together these used 21 vCPU-minutes."]}}